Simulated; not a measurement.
{"formula": "Ba3Sr6Ca", "space_group": "P2_1/m", "property": "relaxed structure and formation energy", "method": {"name": "r²SCAN", "program": "dft", "known_error": "On alloys and other crystals with few anions or none in our tests, it missed measured formation enthalpies by 0.05 eV per atom and volumes by 1.5% on average. Its competing phases and elements may have used any of our builds. Put on one zero, their energies agreed within 0.13 meV per atom in nine of ten, but about one magnetic run in fifty ended in another state."}, "notes": ["A learned potential took the relaxation's first steps, and DFT finished it. No distortion of lower symmetry was looked for, except any that an order of spins or orbitals brings, so the crystal may be unstable against one.", "The hull is built from a list of measured and predicted phases of these elements, in the same method. Most of those were relaxed by a learned potential and then loosely by DFT, which in a few left the potential's cell as it was.", "The states at the Fermi level are averaged over about 0.1 eV.", "A label such as Ba1 counts that element's sites, in the structure's order.", "The formation energy is relative to bcc Ba, fcc Sr (ferromagnetic in r²SCAN, unlike the real metal; the moments lower that metal by about 8 meV per Sr atom) and fcc Ca.", "Our list of phases has no other structure of this formula, so none was compared."], "caution": "Some of these results are doubtful; see the notes after them.", "values": {"formation_energy_eV_per_atom": -0.037, "energy_above_hull_meV_per_atom": 0, "cohesive_energy_eV_per_atom": 1.93, "band_gap_eV": 0.0, "states_at_fermi_level_per_eV_per_atom": 0.46, "unenhanced_sommerfeld_coefficient_mJ_per_K2_per_mol_of_atoms": 1.08, "density_g_per_cm3": 2.81, "volume_Å3_per_atom": 57.85, "magnetic_order": "ferromagnetic", "kind_of_order_is_decided_in_this_method": false, "net_moment_μB_per_formula_unit": 0.17, "dimensions_of_bonding": 3, "is_polar": false, "nearest_neighbours_Å": {"Sr–Sr": 4.16, "Sr–Ca": 4.19, "Ba–Sr": 4.25}, "neighbours": {"Ba1": "8 Sr at 4.28 to 4.49 Å, 1 Ca at 4.34 Å and 3 Ba (2 at 4.38 and 1 at 4.48 Å) [anticuboctahedron]", "Ba2": "11 Sr at 4.32 to 4.45 Å and 1 Ba at 4.48 Å [anticuboctahedron]", "Ba3": "9 Sr at 4.25 to 4.43 Å, 1 Ca at 4.36 Å and 2 Ba at 4.38 Å [anticuboctahedron]", "Sr1 and Sr2": "5 Sr at 4.16 to 4.54 Å, 3 Ca at 4.19 to 4.27 Å and 4 Ba at 4.33 to 4.42 Å [anticuboctahedron]", "Sr3": "8 Sr at 4.31 to 4.48 Å and 4 Ba (1 at 4.32, 2 at 4.34 and 1 at 4.37 Å) [anticuboctahedron]", "Sr4": "6 Sr (1 at 4.24, 4 at 4.31 and 1 at 4.54 Å), 5 Ba at 4.25 to 4.49 Å and 1 Ca at 4.29 Å [anticuboctahedron]", "Sr5": "7 Sr at 4.24 to 4.48 Å, 4 Ba (1 at 4.28, 2 at 4.35 and 1 at 4.39 Å) and 1 Ca at 4.30 Å [anticuboctahedron]", "Sr6": "5 Sr at 4.32 to 4.47 Å and 7 Ba at 4.34 to 4.43 Å [anticuboctahedron]", "Ca": "8 Sr at 4.19 to 4.30 Å, 2 Ca at 4.26 Å and 2 Ba at 4.34 and 4.36 Å [anticuboctahedron]"}, "lowest_mixture_of_other_formulas": [{"formula": "BaSr", "space_group": "C2/m", "share_of_atoms": 0.588, "formation_energy_eV_per_atom": -0.016, "structure_is_by_analogy": true}, {"formula": "Sr2Ca", "space_group": "P-3m1", "share_of_atoms": 0.3, "formation_energy_eV_per_atom": -0.01, "structure_is_from": "our own calculations"}, {"formula": "BaSr17", "space_group": "C2/m", "share_of_atoms": 0.113, "formation_energy_eV_per_atom": -0.006, "structure_is_by_analogy": true}], "energy_above_that_mixture_meV_per_atom": -24}, "structure": {"cell": {"a": 11.538, "b": 7.024, "c": 15.132, "beta": 109.35}, "sites": [["Ba", "2e", 0.0962, 0.25, 0.2344], ["Ba", "2e", 0.3005, 0.25, 0.0293], ["Ba", "2e", 0.6935, 0.25, 0.6287], ["Sr", "2e", 0.0993, 0.25, 0.7246], ["Sr", "2e", 0.2904, 0.25, 0.5349], ["Sr", "2e", 0.4995, 0.25, 0.8322], ["Sr", "2e", 0.509, 0.25, 0.3348], ["Sr", "2e", 0.7034, 0.25, 0.1409], ["Sr", "2e", 0.9005, 0.25, 0.9329], ["Ca", "2e", 0.9033, 0.25, 0.4366]], "relaxed_in": "r²SCAN", "before_relaxation": {"source": "a calculated one from the Alexandria database", "space_group": "P2_1/m", "cell": {"a": 11.337, "b": 7.046, "c": 14.941, "beta": 109.86}, "sites": [["Ba", "2e", 0.0951, 0.25, 0.2336], ["Ba", "2e", 0.2981, 0.25, 0.0276], ["Ba", "2e", 0.6916, 0.25, 0.6252], ["Sr", "2e", 0.0953, 0.25, 0.7223], ["Sr", "2e", 0.2873, 0.25, 0.5329], ["Sr", "2e", 0.4995, 0.25, 0.8319], ["Sr", "2e", 0.5028, 0.25, 0.3315], ["Sr", "2e", 0.7019, 0.25, 0.1386], ["Sr", "2e", 0.8963, 0.25, 0.9289], ["Ca", "2e", 0.9018, 0.25, 0.4349]]}}, "notes_on_the_results": {"notes": ["The relaxed crystal is itself among the listed phases, one from Alexandria.", "The magnetic order is undecided, since no order with opposed spins was tried. DFT often gives a metal weak moments that the real one lacks, so this one's may not be real."]}, "run_times": {"relaxation_and_ground_state": ["The learned potential PET-MAD, first guess at the structure, which DFT may not use (20 atoms): 14 s on 4 vCPUs (AMD EPYC).", "r²SCAN single point, 4 runs (20 atoms): from 19 s (36 k-points, light settings) to 42 s (36 k-points, spin-polarised, light settings) on 16 vCPUs (AMD EPYC), summing to 2.1 min.", "r²SCAN relaxation, 5 runs (20 atoms): from 40 s (36 k-points, 5 steps) to 2.0 min (96 k-points, spin-polarised, 2 steps) on 16 vCPUs (AMD EPYC), summing to 6.7 min.", "r²SCAN single point with band energies, 4 runs (20 atoms, 96 k-points, spin-polarised): from 2.5 min (bands at 44 k-points) to 3.5 min (bands at 83 k-points) on 16 vCPUs (AMD EPYC), summing to 12 min.", "Together these used 5.7 vCPU-hours."]}}